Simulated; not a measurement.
{"formula": "La2IrPd3As4", "space_group": "P-4m2", "property": "magnetic moments under pressure", "method": {"name": "r²SCAN, from cells of slightly less and more volume with the shape and atoms relaxed, at 0 K", "program": "dft", "known_error": "In our tests of r²SCAN on three strongly magnetic metals, the net moment's fall with pressure was within 12% of the measured one in two of them, but three times too small in YFe₂, and in 29 crystals whose d ln m/d ln V was 1 or more, another meta-GGA found no magnetic order in half, and typically differed by a factor of two in the rest."}, "notes": ["The values leave out spin–orbit coupling."], "caution": "Some of these results are doubtful; see the notes after them.", "structure": {"cell": {"a": 4.434, "c": 9.9}, "sites": [["La", "2g", 0, 0.5, 0.2499], ["Ir", "1a", 0, 0, 0], ["Pd", "1b", 0.5, 0.5, 0], ["Pd", "2g", 0, 0.5, 0.6206], ["As", "1c", 0.5, 0.5, 0.5], ["As", "1d", 0, 0, 0.5], ["As", "2g", 0, 0.5, 0.8719]], "relaxed_in": "r²SCAN", "starting_structure": "a calculated one from the Alexandria database"}, "values": {"log_moment_slope_with_log_volume": null, "hydrostatic_bulk_modulus_GPa": 126}, "ground_state": {"method": "r²SCAN", "program": "dft", "energy_above_hull_meV_per_atom": 105, "magnetic_order": "ferromagnetic", "kind_of_order_is_decided_in_this_method": false}, "notes_on_the_results": {"notes": ["With 2% less and more volume (steps of 0.02 in ln V), and the shape and atoms relaxed, in the same magnetic order, the pressure changes by +2.64 and −2.39 GPa, which is a bulk modulus of 126 GPa. Each 1% of volume changes a by 0.37% and c by 0.26%.", "The moments are too weak for a slope, at 0.036 μB per atom. From the squeezed cell to the stretched one, the integral of the spin density's size is 0.034, 0.036 and 0.038 μB per atom.", "Its elastic constants didn't settle whether the structure is mechanically stable, and these results are for it with its symmetry kept.", "The remaining notes are on the crystal's structure and ground state.", "The magnetic order is undecided, since the lowest states are too close to rank with confidence. DFT often gives a metal weak moments that the real one lacks, so this one's may not be real."]}, "run_times": {"this_property": ["r²SCAN relaxation in a fixed cell, 5 runs (10 atoms, 486 k-points, spin-polarised): from 36 s (2 steps) to 83 s (3 steps) on 16 vCPUs (Intel Xeon), summing to 4.8 min."]}}